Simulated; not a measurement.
{"formula": "BiGeTe3", "space_group": "P-31m", "property": "Raman spectrum", "method": {"name": "harmonic modes at Γ, from force constants by displacements in r²SCAN+rVV10, and Born charges and Raman tensors by perturbation theory in r²SCAN, with Placzek's formula for a powder's areas at 532 nm and 300 K, off resonance", "program": "The DFT code, with our own scripts for the modes, their symmetries and their areas", "known_error": "In our tests on 40 insulators, half of 110 measured Raman lines were met within 1.4%, and nine in ten within 7%."}, "notes": ["Strongest means of largest area. Widths aren't calculated, and a narrow line may stand taller.", "Only a few kinds of bond are examined in naming a mode's motion, so it may also stretch others.", "The vibrations are calculated without spin–orbit coupling, which can shift them with such heavy atoms.", "The remaining notes are on the crystal's structure and ground state.", "Without spin–orbit coupling, the gap in r²SCAN+rVV10 of a compound of Pb, Bi or Po can be far wider than the real one, as it is in PbTe and Bi₂Te₃.", "With spin–orbit coupling a gap in r²SCAN+rVV10 is usually too narrow, so it needn't be nearer the real one than the gap without."], "caution": "Some of these results are doubtful; see the notes after them.", "structure": {"cell": {"a": 7.359, "c": 7.258}, "sites": [["Bi", "2c", "1/3", "2/3", 0], ["Ge", "2e", 0, 0, 0.1661], ["Te", "6k", 0.3349, 0, 0.277]], "relaxed_in": "r²SCAN+rVV10", "starting_structure": "a calculated one, made by putting other elements into a structure from the Materials Project or the Crystallography Open Database and relaxing it with the learned potential PET-OMat"}, "values": {"lines_allowed_by_symmetry": 8, "strongest_line_cm-1": null, "strongest_line_percent_of_area": null, "strongest_line_efficiency_1e-9_per_cm_per_sr": null, "total_efficiency_1e-9_per_cm_per_sr": null, "lines": [{"frequency_cm-1": 59, "symmetry": "Eg", "area_percent_of_strongest": null, "kinetic_energy_and_motion": "Te 62%, Bi 38%"}, {"frequency_cm-1": 73, "symmetry": "Eg", "area_percent_of_strongest": null, "kinetic_energy_and_motion": "Te 71%, Ge 22%; bends Ge₂Te₆ groups"}, {"frequency_cm-1": 88, "symmetry": "Eg", "area_percent_of_strongest": null, "kinetic_energy_and_motion": "Bi 55%, Te 45%; stretches Bi–Te"}, {"frequency_cm-1": 100, "symmetry": "Eg", "area_percent_of_strongest": null, "kinetic_energy_and_motion": "Te 96%; bends Ge₂Te₆ groups"}, {"frequency_cm-1": 108, "symmetry": "A1g", "area_percent_of_strongest": null, "kinetic_energy_and_motion": "Te 99%; bends Ge₂Te₆ groups"}, {"frequency_cm-1": 131, "symmetry": "A1g", "area_percent_of_strongest": null, "kinetic_energy_and_motion": "Te 97%; stretches Ge–Te symmetrically"}, {"frequency_cm-1": 219, "symmetry": "Eg", "area_percent_of_strongest": null, "kinetic_energy_and_motion": "Ge 74%, Te 25%; stretches Ge–Te antisymmetrically"}, {"frequency_cm-1": 289, "symmetry": "A1g", "area_percent_of_strongest": null, "kinetic_energy_and_motion": "Ge 96%; stretches Ge–Ge"}], "optical_modes_by_where_symmetry_allows_them": {"Raman": "3A1g + 5Eg", "infrared": "3A2u + 4Eu", "neither Raman nor infrared": "A1u + 2A2g"}, "mean_electronic_permittivity": 14.77}, "ground_state": {"method": "r²SCAN+rVV10", "program": "dft", "energy_above_hull_meV_per_atom": 0, "magnetic_order": "none"}, "notes_on_the_results": {"notes": ["In r²SCAN+rVV10 the least direct gap is only 0.53 eV, under our limit of 0.7 eV, below which a response of third order depends strongly on the gap, and may not be converged. So the lines' areas are unsettled, and nothing that rests on them counts as a value.", "By the unsettled areas, the line of largest area, at 108 cm⁻¹ and of symmetry A1g, has an efficiency of 82834 × 10⁻⁹ per cm and steradian, and 49% of the area of all the lines. Together, they have 169331 × 10⁻⁹ per cm and steradian.", "In the vibration at 108 cm⁻¹, with the largest move of an atom taken as 0.1 Å, the first-order changes of length include +0.05 Å for Ge–Ge (2.41 Å long), +0.02 Å for Ge–Te (2.59 Å long) and +0.06 Å for Bi–Te (3.17 Å long).", "With a least direct gap of only 0.53 eV in r²SCAN+rVV10, the Raman strengths are rough, and in our test a gap of 1.2 eV gave ZnO the wrong strongest line. They grow fast as a gap narrows, so any error in the gap shows in them, and a laser of 2.33 eV that is near the real gap, or above it, gives other strengths, by resonance.", "A separate calculation of its harmonic spectrum, by frozen waves, found no imaginary mode at its own wavevectors."]}, "run_times": {"this_property": ["r²SCAN+rVV10 finite-difference Γ-point phonons with their ground state (10 atoms, 5×5×5 k-mesh): 5.6 min on 4 vCPUs (Intel Xeon 6975P-C).", "r²SCAN DFPT permittivity and Born charges with their ground state (10 atoms, 5×5×5 k-mesh, further k-points of its own for the field's response): 67 s on 16 vCPUs (AMD EPYC).", "r²SCAN DFPT Raman tensors and χ⁽²⁾ with their ground state (10 atoms, 36 k-points, 6×6×6 k-mesh for the density and further k-points of its own for the field's response): 16 min on 16 vCPUs (AMD EPYC).", "Together these used 4.8 vCPU-hours."]}}